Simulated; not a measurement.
{"property": "core-level binding energies and their shifts (XPS)", "surface": "bare Si(100), with buckled dimers (p(2×2))", "species": "BCl3 (boron trichloride), after a reaction on the surface. It is split into BCl2 (bonded to the surface's Si) and Cl (bonded to the surface's Si). Within the adsorbate 1 B–Cl bond opened.", "structure_from": "r²SCAN+rVV10 in our DFT code relaxed it, after a search with a learned potential. That search was for the whole adsorbate and met this product on the way, so other products may lie lower, and the barrier to it wasn't calculated. In that functional it lies at -2.37 eV from the clean slab and the free adsorbate.", "series": ["Core levels of the products of the adsorption of chlorinating gases on bare Si(100), with buckled dimers (p(2×2)), changing the gas", "Core levels of the products of the adsorption of compounds of B on bare Si(100), with buckled dimers (p(2×2)), changing the ligands", "Core levels of the products of the adsorption of the compounds MCl3 on bare Si(100), with buckled dimers (p(2×2)), changing the central atom M", "Core levels of the products of the adsorption of BCl3 on the bare (100) faces of group IV, changing the crystal", "Core levels of the products of the adsorption of BCl3 on Si(100), changing how the surface is ended"], "slab": "The slab was cut from the bulk crystal, with 7 atomic layers and an H-capped back. The lowest 2 layers and their H are held. Here its cell has 56 Si, 16 H, B and 3 Cl in all, on 1.18 nm², which makes 0.85 of the added species per nm². The p(2×2) buckling stands in for the real face's closely related c(4×2).", "definition": "A binding energy is the energy that takes one electron out of that atom's core shell, with the other electrons relaxed and the nuclei held, as in the main line of an X-ray photoelectron spectrum (XPS). It counts from the clean face's vacuum level, with the substrate's own lines held where they are on the clean face, as spectra are aligned in practice. A measured spectrum counts from the sample's Fermi level, and so lies several eV lower, so it's the distances between the lines here, the substrate's included, that compare with one. A shift is this line less the other, so that a positive one is a higher binding energy. Its initial-state part is the change in the depth of the shell's Kohn–Sham level without a hole, and its final-state part is the rest, which is negative where the hole is better screened. Satellites, multiplets and vibrations are left out.", "method": "Plane-wave PAW DFT in VASP 6.6.1, in r²SCAN, HSE06 and PBEsol, all on that one structure, with a cutoff of 450 eV, real-space projectors, Gaussian smearing of 0.05 eV, a shifted 2×2 mesh, and the Coulomb kernel cut off across the vacuum. The PAW files are Si_GW, H, B and Cl_GW. Each energy is the difference of two self-consistent total energies, with and without the hole (ΔSCF). The hole is spherical and has no spin, and the rest of the core is frozen. The runs have no spin. The electron leaves the slab. Our own classical correction turns the thin slab, with a hole in every cell, into a thick solid with one hole. It treats the hole as a charge in a layered dielectric (after Komsa and Pasquarello, Phys. Rev. Lett. 110, 095505, 2013), whose permittivity is the slab's own answer to a field in r²SCAN. With a hole the bands' fillings are held, with few or no empty bands, so VASP's warnings of too few bands and of their order are expected. The energy is minimised until a step gains under 3 meV, or for at most 16 steps (twice, if those still gain over 30), in PBEsol from the ground state's orbitals, and then in each other functional from the last one's. That aims at the state which grows out of the ground state, though where the hole pulls an empty level down, electrons can drift into it. HSE06 took one point of that mesh, plus r²SCAN's change from there to the whole mesh. Charges are Bader's, from critic2, and count the hole's own. They're only a rough guide to a shift, since a hole makes its atom's basin swell, and the border between two atoms of one element moves easily. So a species' gain of Bader electrons overstates what the hole draws from the slab, most of all where its atom is bonded to the surface. A bond here is a distance within about 0.4 Å of the sum of two covalent radii.", "scale": "The calculation gives only differences, so each functional is made to match one measured line of each element, which no shift depends on: B 1s at 199.98 eV in BCl3 gas (as given by Beach, 1985); Cl 2p3/2 at 207.39 eV in HCl gas (as given by Beach, 1985); Si 2p3/2 at 107.1 eV in SiH4 gas (our estimate from the 107.3 eV that Ozaki et al., 2016 give for Si 2p, which we take for the doublet's centre).", "known_errors": "Our lab check was on bare and ended faces of Si, Ge, diamond and SiC, small organic molecules on Si and Ge, and bare III–V faces. r²SCAN missed 31 measured shifts between two lines of one element in one sample by 0.12 eV on average, or 25% of their mean size (HSE06 by 0.12 eV and PBEsol by 0.14 eV), and by 0.6 at most, and had the right sign in 24 of the 25 of 0.2 eV or more. It missed 6 distances between lines of unlike elements by 0.17 eV on average, or 0.06% (HSE06 by 0.16 eV and PBEsol by 0.24 eV), and by 0.3 at most. In a change of those from one species or surface to another it missed by 0.23 eV, or 25% of the changes' mean size. That met our own marks. It had no case like this one, with such a species on this sort of substrate, so these values' errors may be larger. On the molecules by which we chose the PAW files, r²SCAN's shifts differed on average from those of all-electron PySCF, whose whole core relaxes, by 0.10 eV for B (3%; 5 molecules; 0.12 eV in the final-state part alone), 0.09 eV for Cl (3%; 7 molecules; 0.03 eV in the final-state part alone) and 0.18 eV for Si (7%; 6 molecules; 0.11 eV in the final-state part alone). In tests on a few insulators and semiconductors, a line moved by 0.03 eV on average and 0.16 at most with the holes twice as far apart, at the same coverage (21 holes, in PBEsol); by 0.03 eV on average and 0.10 at most with a thicker slab (9 holes, in PBEsol); by 0.01 eV on average and 0.08 at most with a finer k-mesh (15 holes, in PBEsol); by 0.03 eV on average and 0.13 at most with a cutoff of 600 eV and exact projectors (9 holes, in r²SCAN). No shift of a surface species from a free molecule was checked against measurements, and such a one also has the error of the face's vacuum level. The lines are for this coverage, and include the field of the species in the other cells. In three PBEsol tests outside metals, a quarter of the coverage moved a line by 0.14 to 0.37 eV, or 14 to 27% of the species' change to the vacuum level. A line also depends on its structure: bonds 0.02 Å shorter moved one molecule's Hf 4f by 0.22 eV.", "substrate": {"about": "Its own lines are of a hole on one atom near the clean slab's middle, which is only 4 Å under its outermost atoms, moved by their initial-state shifts to the mean of that element's atoms there.", "binding_energy_eV": {"Si 2p3/2": {"r²SCAN": 104.24, "HSE06": 104.29, "PBEsol": 104.34}}, "standard_deviation_of_those_atoms'_levels_in_r²SCAN_eV": {"Si": 0.17}, "electronic_permittivity_in_the_slab's_middle_in_r²SCAN": 12.5, "change_of_the_vacuum_level_from_the_clean_face's_in_r²SCAN_eV": 0.1}, "lines": [{"line": "B 1s", "atom": "B1", "which_is": "B in BCl2, bonded to 2 Cl, and to Si of the surface", "atoms_like_it_with_itself": 1, "bond_lengths_ang": {"Cl": [1.74, 1.75], "surface Si": [2.0]}, "height_over_the_clean_face's_outermost_heavy_atom_ang": 1.5, "doubt": "Its energy was slow to settle, probably as electrons drifted into a level that the hole pulls down. So every functional's value may include some or all of that transfer, and a measured line may be split, or lie higher. ", "binding_energy_eV": {"r²SCAN": 196.08, "HSE06": 196.21, "PBEsol": 196.21}, "shifts": [{"from": "free BCl3's B bonded to 3 Cl", "eV": {"r²SCAN": -3.9, "HSE06": -3.77, "PBEsol": -3.77}, "initial-state_part_in_r²SCAN_eV": -0.97, "final-state_part_in_r²SCAN_eV": -2.93}], "in_r²SCAN": {"bader_charge_without_and_with_the_hole_e": [0.84, -0.19], "species'_gain_of_bader_electrons_with_the_hole": 0.78, "correction_for_the_hole's_images_already_included_eV": 2.46}}, {"line": "Cl 2p3/2", "atom": "Cl2", "which_is": "Cl, bonded to Si of the surface", "atoms_like_it_with_itself": 1, "bond_lengths_ang": {"surface Si": [2.08]}, "height_over_the_clean_face's_outermost_heavy_atom_ang": 1.6, "binding_energy_eV": {"r²SCAN": 204.02, "HSE06": 203.96, "PBEsol": 203.96}, "shifts": [{"from": "free BCl3's Cl bonded to B", "eV": {"r²SCAN": -2.86, "HSE06": -2.93, "PBEsol": -2.91}, "initial-state_part_in_r²SCAN_eV": -0.56, "final-state_part_in_r²SCAN_eV": -2.3}], "in_r²SCAN": {"bader_charge_without_and_with_the_hole_e": [-0.76, -0.03], "species'_gain_of_bader_electrons_with_the_hole": 0.21, "correction_for_the_hole's_images_already_included_eV": 2.61}}, {"line": "Cl 2p3/2", "atom": "Cl3", "which_is": "Cl in BCl2, bonded to B", "atoms_like_it_with_itself": 2, "bond_lengths_ang": {"B": [1.74]}, "height_over_the_clean_face's_outermost_heavy_atom_ang": 2.6, "binding_energy_eV": {"r²SCAN": 205.02, "HSE06": 205.04, "PBEsol": 204.93}, "shifts": [{"from": "free BCl3's Cl bonded to B", "eV": {"r²SCAN": -1.85, "HSE06": -1.85, "PBEsol": -1.94}, "initial-state_part_in_r²SCAN_eV": 0.11, "final-state_part_in_r²SCAN_eV": -1.96}], "in_r²SCAN": {"bader_charge_without_and_with_the_hole_e": [-0.69, 0.01], "species'_gain_of_bader_electrons_with_the_hole": 0.39, "range_of_the_like_atoms'_initial-state_shifts_from_this_one_eV": [0.0, 0.07], "correction_for_the_hole's_images_already_included_eV": 2.83}}, {"line": "Si 2p3/2", "atom": "Si4", "which_is": "surface Si bonded to 3 Si, and to B of the species", "atoms_like_it_with_itself": 1, "bond_lengths_ang": {"Si": [2.35, 2.37, 2.42], "species B": [2.0]}, "height_over_the_clean_face's_outermost_heavy_atom_ang": -0.3, "binding_energy_eV": {"r²SCAN": 104.37, "HSE06": 104.45, "PBEsol": 104.44}, "shifts": [{"from": "the substrate's own line", "eV": {"r²SCAN": 0.12, "HSE06": 0.15, "PBEsol": 0.1}, "initial-state_part_in_r²SCAN_eV": -0.04, "final-state_part_in_r²SCAN_eV": 0.16}], "in_r²SCAN": {"bader_charge_without_and_with_the_hole_e": [0.65, -1.1], "correction_for_the_hole's_images_already_included_eV": 2.39}}, {"line": "Si 2p3/2", "atom": "Si5", "which_is": "surface Si bonded to 3 Si, and to Cl of the species", "atoms_like_it_with_itself": 1, "bond_lengths_ang": {"Si": [2.36, 2.36, 2.42], "species Cl": [2.08]}, "height_over_the_clean_face's_outermost_heavy_atom_ang": -0.3, "binding_energy_eV": {"r²SCAN": 105.1, "HSE06": 105.17, "PBEsol": 105.12}, "shifts": [{"from": "the substrate's own line", "eV": {"r²SCAN": 0.86, "HSE06": 0.88, "PBEsol": 0.78}, "initial-state_part_in_r²SCAN_eV": 0.64, "final-state_part_in_r²SCAN_eV": 0.22}], "in_r²SCAN": {"bader_charge_without_and_with_the_hole_e": [0.67, -0.5], "correction_for_the_hole's_images_already_included_eV": 2.38}}], "agreement_of_the_functionals": {"shifts_whose_sign_they_agree_on": 4, "shifts_whose_sign_they_disagree_on": 0, "other_shifts_within_0.1_eV_of_zero_in_one_or_more": 1, "their_mean_span": "0.09 eV, or 5% of the shifts' mean size"}, "clean_face's_top_atoms'_binding_energies_in_r²SCAN_eV": ["Si bonded to 3 Si, 0.0 Å deep: 103.74", "Si bonded to 4 Si, 1.5 Å deep: 104.27", "Si bonded to 3 Si, 0.7 Å deep: 104.46"], "structure": {"about": "In Å, with z along the outward normal. The atoms with lines are numbered, and the rest of the species and the slab's nearest atoms follow.", "cell_ang": [[10.872, 0.0, 0.0], [0.0, 10.872, 0.0], [0.0, 0.0, 22.0]], "atoms": ["B1 0.00 0.00 0.00", "Cl2 2.78 -3.04 0.16", "Cl3 1.21 0.47 1.16", "Si4 0.53 -0.82 -1.75", "Si5 2.26 -2.51 -1.78", "Cl -1.69 0.36 0.32", "Si -1.27 -1.68 -3.00", "Si 1.23 -4.30 -2.94", "Si 4.04 -1.50 -2.94", "Si 1.41 0.98 -3.00", "Si 2.73 -0.31 -4.49", "Si 0.03 -3.00 -4.48"]}, "run_times": ["the ground state of a slab in VASP, in PBEsol and then r²SCAN, with its answer to a field (76 atoms): 399 s on 16 vCPUs (AMD EPYC).", "the ground state of a slab in VASP, in PBEsol and then r²SCAN and then HSE06 (76 atoms): 292 s on 16 vCPUs (Intel Xeon).", "a core hole of a slab in VASP, in PBEsol and then r²SCAN, 5 runs (76 atoms): 165 to 398 s each on 16 vCPUs (AMD EPYC).", "a core hole of a slab in VASP, in PBEsol and then r²SCAN and then HSE06, 5 runs (76 atoms): 245 to 500 s each on 16 vCPUs (AMD EPYC, Intel Xeon)."]}